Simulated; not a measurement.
{"formula": "Mg3Cu8Ge", "space_group": "R3m", "property": "plasma frequency and Fermi velocity", "method": {"name": "r²SCAN", "program": "The DFT code and BoltzTraP2 26.3.1", "known_error": "In our tests on 28 metals, its plasma frequencies missed the measured ones by 13% in the median and were mostly too high, most of all in the magnets Fe and FeSn, at 1.7 and 2.6 times the measured."}, "notes": ["BoltzTraP2 interpolated the bands from 1008 irreducible k-points. The sums over the Fermi surface are at 300 K, without spin–orbit coupling. The plasma frequency is Drude's, unscreened. All electrons are taken to have one mean free path λ, which isn't calculated. Correlations that make electrons heavier are left out."], "structure": {"cell": {"a": 4.878, "c": 24.053}, "sites": [["Mg", "3a", 0, 0, 0], ["Mg", "3a", 0, 0, 0.1262], ["Mg", "3a", 0, 0, 0.5044], ["Cu", "3a", 0, 0, 0.3144], ["Cu", "3a", 0, 0, 0.8144], ["Cu", "9b", 0.1666, 0.8334, 0.3977], ["Cu", "9b", 0.1668, 0.8332, 0.8974], ["Ge", "3a", 0, 0, 0.628]], "relaxed_in": "r²SCAN", "starting_structure": "a calculated one from the Alexandria database"}, "values": {"plasma_frequency_eV": 4.81, "rms_fermi_velocity_1e5_m_per_s": 5.98, "resistivity_times_mean_free_path_1e-16_ohm_m2": 13.7, "lowest_plasma_frequency_eV": 4.65, "highest_plasma_frequency_eV": 5.13, "resistivity_times_mean_free_path_along_best_axis_1e-16_ohm_m2": 12.4, "resistivity_times_mean_free_path_along_worst_axis_1e-16_ohm_m2": 14.5}, "ground_state": {"method": "r²SCAN", "program": "dft", "energy_above_hull_meV_per_atom": 63, "magnetic_order": "none"}, "notes_on_the_results": {"notes": ["The plasma frequency is 4.65 eV in the ab plane and 5.13 along c, with a root mean square of 4.81. On their own k-mesh, these sums have 0.34 states per eV and atom at the Fermi level.", "The resistivity times λ is 14.5 × 10⁻¹⁶ Ω m² in the ab plane and 12.4 along c, with a harmonic mean of 13.7."]}, "run_times": {"this_property": ["r²SCAN single point with band energies (12 atoms, 256 k-points, bands at 58 k-points): 24 s on 4 vCPUs (AMD EPYC).", "r²SCAN single point with band energies, 7 runs (12 atoms, 256 k-points): from 17 s (bands at 144 k-points) to 39 s (bands at 320 k-points) on 16 vCPUs (AMD EPYC), summing to 3.3 min.", "BoltzTraP2, band interpolation and Boltzmann transport, 4 runs (12 atoms): from 8 s (4 bands, 58 irreducible k-points) to 11 s (5 bands, 1,008 irreducible k-points) on 4 vCPUs (AMD EPYC), summing to 36 s.", "Together these used 57 vCPU-minutes."]}}